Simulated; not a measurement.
{"formula": "HfTi2Ga", "space_group": "Cmcm", "property": "a calculation that gave no result", "of": {"calculation": "magnetocrystalline anisotropy", "settings": {"functional": "r2SCAN", "self-consistent": false}}, "method": {"name": "magnetocrystalline anisotropy, for the crystal as relaxed in r²SCAN", "program": "dft"}, "notes": ["The remaining notes are on the crystal's structure and ground state.", "r²SCAN can give a metal moments that are too large, or that the real one lacks, and can choose the wrong order."], "structure": {"cell": {"a": 3.894, "b": 19.482, "c": 3.795}, "sites": [["Hf", "4c", 0, 0.1958, 0.25], ["Ti", "4c", 0, 0.5561, 0.25], ["Ti", "4c", 0, 0.9393, 0.25], ["Ga", "4c", 0, 0.3394, 0.25]], "relaxed_in": "r²SCAN", "starting_structure": "a calculated one from the Alexandria database"}, "ground_state": {"method": "r²SCAN", "program": "dft", "energy_above_hull_meV_per_atom": 40, "magnetic_order": "antiferromagnetic"}, "notes_on_the_results": {"notes": ["The anisotropy is not settled, since the spins' response to spin–orbit coupling could not be solved."]}, "run_times": {"this_calculation": ["r²SCAN single point with force-theorem magnetic anisotropy, stopped by an error (8 atoms, 360 k-points, spin-polarised): 1.9 min on 16 vCPUs (AMD EPYC)."]}}